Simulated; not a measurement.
{"formula": "La2Ta2O5Se2", "space_group": "I4/mmm", "property": "Bader charges", "method": {"name": "r²SCAN, with Bader's analysis of the density", "program": "our DFT code", "known_error": "In our tests on over 100 crystals, our DFT code's and VASP's mean charges of an element differed by 0.01 e in the median, and by about 0.3 e at most, in perchlorates, where our DFT code's match a calculation with all the electrons."}, "notes": ["Sites are numbered by element in the order of the structure's list, and are given only where an element's atoms differ by 0.05 e or more.", "A Bader charge is not an oxidation state: in a salt it's usually smaller, and in an alloy it also counts how the atoms share the space.", "Our own script averages the atoms' charges, and gives any maximum of the density on a bond between two like atoms of a non-metal or metalloid to those atoms.", "Electrons between the atoms, as in an electride, count as an atom's unless the density has a maximum there.", "The values leave out spin–orbit coupling.", "The remaining notes are on the crystal's structure and ground state.", "Without a U, r²SCAN can turn an insulating oxide or halide with moments into a metal.", "r²SCAN can give a metal moments that are too large, or that the real one lacks, and can choose the wrong order."], "caution": "The crystal's structure or ground state is in some doubt; see the notes after the results.", "values": {"mean_charges_e": {"La": 1.91, "Ta": 2.58, "O": -1.3, "Se": -1.24}, "charges_of_unlike_sites_e": {"O1": -1.16, "O2": -1.34}, "mean_basin_volumes_Å3": {"La": 18.9, "Ta": 11.0, "O": 14.8, "Se": 28.8}}, "structure": {"cell": {"a": 4.086, "c": 23.465}, "sites": [["La", "4e", 0, 0, 0.3419], ["Ta", "4e", 0, 0, 0.0804], ["O", "2a", 0, 0, 0], ["O", "8g", 0, 0.5, 0.0904], ["Se", "4e", 0, 0, 0.2005]], "relaxed_in": "r²SCAN", "starting_structure": "a calculated one from the Alexandria database"}, "ground_state": {"method": "r²SCAN", "program": "our DFT code", "energy_above_hull_meV_per_atom": 125, "magnetic_order": "ferromagnetic", "kind_of_order_is_decided_in_this_method": false}, "notes_on_the_results": {"notes": ["The basins leave out 2% of the cell, where the density is under 0.001 electrons per bohr³.", "The remaining notes are on the crystal's structure and ground state.", "The magnetic order is undecided, since the lowest states are too close to rank with confidence.", "The moments vanish in a run with spin–orbit coupling, so the magnetic order that is given may exist only without it."]}, "run_times": {"this_property": ["Our DFT code, r²SCAN single point with Bader charges (11 atoms, 576 k-points, spin-polarised): 26 s on 16 vCPUs (AMD EPYC)."]}}